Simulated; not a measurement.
{"formula": "Mg3Rh3Sn", "space_group": "R-3m", "property": "Bader charges", "method": {"name": "r²SCAN, with Bader's analysis of the density", "program": "our DFT code", "known_error": "In our tests on over 100 crystals, our DFT code's and VASP's mean charges of an element differed by 0.01 e in the median, and by about 0.3 e at most, in perchlorates, where our DFT code's match a calculation with all the electrons."}, "notes": ["A Bader charge is not an oxidation state: in a salt it's usually smaller, and in an alloy it also counts how the atoms share the space.", "Our own script averages the atoms' charges, and gives any maximum of the density on a bond between two like atoms of a non-metal or metalloid to those atoms.", "Electrons between the atoms, as in an electride, count as an atom's unless the density has a maximum there.", "The values leave out spin–orbit coupling."], "structure": {"cell": {"a": 8.756, "c": 5.388}, "sites": [["Mg", "9d", 0.5, 0, 0.5], ["Rh", "9e", 0.5, 0, 0], ["Sn", "3b", 0, 0, 0.5]], "relaxed_in": "r²SCAN", "starting_structure": "a calculated one from the Alexandria database"}, "values": {"mean_charges_e": {"Mg": 1.57, "Rh": -1.63, "Sn": 0.2}, "mean_basin_volumes_Å3": {"Mg": 5.9, "Rh": 26.6, "Sn": 21.5}}, "ground_state": {"method": "r²SCAN", "program": "our DFT code", "energy_above_hull_meV_per_atom": 7, "magnetic_order": "none"}, "run_times": {"this_property": ["Our DFT code, r²SCAN single point with Bader charges (7 atoms, 9×9×9 k-mesh): 14 s on 4 vCPUs (AMD EPYC)."]}}